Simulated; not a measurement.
{"formula": "La3Au2Sb3", "space_group": "P6_3/mmc", "property": "plasma frequency and Fermi velocity", "method": {"name": "r²SCAN+rVV10", "program": "The DFT code and BoltzTraP2 26.3.1", "known_error": "In our tests on 28 metals, its plasma frequencies missed the measured ones by 13% in the median and were mostly too high, most of all in the magnets Fe and FeSn, at 1.7 and 2.6 times the measured."}, "notes": ["BoltzTraP2 interpolated the bands from 13692 irreducible k-points. The sums over the Fermi surface are at 300 K, without spin–orbit coupling. The plasma frequency is Drude's, unscreened. All electrons are taken to have one mean free path λ, which isn't calculated. Correlations that make electrons heavier are left out."], "caution": "Some of these results are doubtful; see the notes after them.", "values": {"plasma_frequency_eV": 0.52, "rms_fermi_velocity_1e5_m_per_s": 2.36, "resistivity_times_mean_free_path_1e-16_ohm_m2": 496, "lowest_plasma_frequency_eV": 0.22, "highest_plasma_frequency_eV": 0.62, "resistivity_times_mean_free_path_along_best_axis_1e-16_ohm_m2": 371, "resistivity_times_mean_free_path_along_worst_axis_1e-16_ohm_m2": null}, "structure": {"cell": {"a": 4.648, "c": 24.488}, "sites": [["La", "2c", "1/3", "2/3", 0.25], ["La", "4f", "1/3", "2/3", 0.076], ["Au", "4e", 0, 0, 0.1875], ["Sb", "2a", 0, 0, 0], ["Sb", "4f", "1/3", "2/3", 0.6537]], "relaxed_in": "r²SCAN+rVV10", "starting_structure": "a calculated one, made by putting other elements into a structure from the Materials Project or the Crystallography Open Database and relaxing it with the learned potential PET-OMat"}, "ground_state": {"method": "r²SCAN+rVV10", "program": "dft", "energy_above_hull_meV_per_atom": 0, "magnetic_order": "none"}, "notes_on_the_results": {"notes": ["The plasma frequency is 0.62 eV in the ab plane and 0.22 along c, with a root mean square of 0.52. On their own k-mesh, these sums have 0.053 states per eV and atom at the Fermi level.", "The resistivity times λ is 371 × 10⁻¹⁶ Ω m² in the ab plane and 1500 along c, with a harmonic mean of 496. A product of over 999 isn't given as a value, since it is only rough, and the k-mesh's noise can make it far too low.", "In this method it has few carriers, whose number rests on a slight overlap of the bands, so these figures are only rough.", "The remaining notes are on the crystal's structure and ground state.", "The ground state's bands, in r²SCAN+rVV10, touch or overlap only slightly, and that functional can close a real gap."]}, "run_times": {"this_property": ["r²SCAN+rVV10 single point with band energies, 33 runs (16 atoms, 98 k-points): from 14 s (bands at 28 k-points) to 2.3 min (bands at 1,033 k-points) on 16 vCPUs, summing to 53 min.", "BoltzTraP2, band interpolation and Boltzmann transport, 6 runs (16 atoms, 6 bands): from 2 s (132 irreducible k-points) to 28 s (1,740 irreducible k-points) on 4 vCPUs (AMD EPYC), summing to 45 s.", "BoltzTraP2, band interpolation and Boltzmann transport, 2 runs (16 atoms, 6 bands): 4.3 min (5,166 irreducible k-points) and 21 min (13,692 irreducible k-points) on 32 vCPUs.", "Together these used 27 vCPU-hours."]}}